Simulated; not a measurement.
{"formula": "Ti2Pd2AlSb", "space_group": "I-42d", "property": "effective masses", "method": {"name": "r²SCAN without spin–orbit coupling or phonons, as the bare bands' conductivity masses, averaged over each edge's carriers at 300 K", "program": "The DFT code and BoltzTraP2 26.3.1", "known_error": "In our tests against HSE06 with spin–orbit coupling, r²SCAN's mean masses were 8% off for the electrons of 12 semiconductors and 13% off for the holes of nine, which were mostly too light."}, "notes": ["A carrier's mass is the harmonic mean over directions.", "The distance to the next band is the least at one k-point, among the states within 0.1 eV of the edge.", "Coordinates of k are in the reciprocal axes of the conventional cell.", "The remaining notes are on the crystal's structure and ground state.", "In an intermetallic compound, boride, carbide or silicide of a transition metal, the gap in r²SCAN can be too wide as well as too narrow."], "structure": {"cell": {"a": 6.075, "c": 12.145}, "sites": [["Ti", "8c", 0, 0, 0.2448], ["Pd", "8d", 0.2383, 0.25, 0.125], ["Al", "4a", 0, 0, 0], ["Sb", "4b", 0, 0, 0.5]], "relaxed_in": "r²SCAN", "starting_structure": "a calculated one from the Open Quantum Materials Database"}, "values": {"electron_mass_mₑ": 1.1, "electron_masses_by_direction_mₑ": {"in the ab plane": 1.1, "along c": 1.3}, "electron_density_of_states_mass_mₑ": 1.4, "effective_density_of_conduction_states_at_300_K_per_cm3": 4.2e+19, "conduction_bottom_at": "Γ", "distance_to_the_next_conduction_band_eV": 0.0, "hole_mass_mₑ": 2.0, "hole_masses_by_direction_mₑ": {"in the ab plane": 1.9, "along c": 2.2}, "hole_density_of_states_mass_mₑ": 8.2, "effective_density_of_valence_states_at_300_K_per_cm3": 5.9e+20, "valence_top_at": "near k = (0.1, 0.1, 0)", "distance_to_the_next_valence_band_eV": 0.0}, "ground_state": {"method": "r²SCAN", "program": "dft", "energy_above_hull_meV_per_atom": 59, "magnetic_order": "none"}, "notes_on_the_results": {"notes": ["The valence band comes within 0.02 eV of its top at Γ too."]}, "run_times": {"this_property": ["r²SCAN single point with band energies, 2 runs (12 atoms, 5×5×5 k-mesh): 14 s (bands at 1 k-point) and 21 s (bands at 30 k-points) on 4 vCPUs (AMD EPYC).", "r²SCAN single point with band energies, 5 runs (12 atoms, 5×5×5 k-mesh): from 17 s (bands at 236 k-points) to 27 s (bands at 320 k-points) on 16 vCPUs (AMD EPYC), summing to 1.7 min.", "BoltzTraP2, band interpolation and Boltzmann transport (12 atoms, 11 bands, 662 irreducible k-points): 20 s on 4 vCPUs (AMD EPYC).", "Together these used 31 vCPU-minutes."]}}